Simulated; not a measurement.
{"formula": "BaIrTeO6", "space_group": "P312", "property": "band gap", "method": {"name": "HSE06, without phonons or spin–orbit coupling", "program": "The DFT code (and the DFT code for the ground state's spin–orbit coupling)", "known_error": "In our one test on a magnet of a 4d or 5d metal HSE06's gap was about 2 eV wider than the measured one, and in 44 magnetic insulators of 3d metals it missed by 0.7 eV on average."}, "notes": ["The least direct gap is taken within one spin.", "Whether the gap is direct is judged in the zone of the magnetic cell, which is twice as large as the crystal's primitive cell and folds its bands.", "Spin–orbit coupling, which is left out, may change this gap.", "An atomic sphere holds only a third to three quarters of a 4d or 5d ion's spin.", "The remaining notes are on the crystal's structure and ground state.", "The magnetic orders were compared without spin–orbit coupling, which is strong on Ir, and can change which is lowest.", "r²SCAN can choose the wrong magnetic order, or give one to a crystal that really has none."], "caution": "Some of these results are doubtful; see the notes after them.", "values": {"band_gap_eV": 1.78, "gap_type": "indirect, but nearly direct", "least_direct_gap_eV": 1.8, "band_gap_with_spin_orbit_eV": null, "sizes_of_the_largest_moments_within_atomic_spheres_μB": {"Ir": 0.48, "O": 0.11}}, "structure": {"cell": {"a": 5.282, "c": 5.788}, "sites": [["Ba", "1a", 0, 0, 0], ["Ir", "1d", "1/3", "2/3", 0.5], ["Te", "1f", "2/3", "1/3", 0.5], ["O", "6l", 0.3815, 0.0069, 0.6884]], "relaxed_in": "r²SCAN", "starting_structure": "a calculated one from the Alexandria database"}, "ground_state": {"method": "r²SCAN", "program": "The DFT code, and the DFT code for spin–orbit coupling, in r²SCAN's locally collinear form", "energy_above_hull_meV_per_atom": 25, "band_gap_eV": 0.47, "band_gap_with_spin_orbit_eV": 0.52, "magnetic_order": "ferromagnetic", "kind_of_order_is_decided_in_this_method": false}, "notes_on_the_results": {"notes": ["Both edges belong to the minority spin.", "HSE06 can hold up moments and open a false gap in a compound of a 4d or 5d metal that is really a metal, as many ruthenates and molybdates are.", "HSE06 with spin–orbit coupling isn't set up here for magnets. The change that the coupling makes in r²SCAN would leave a gap of 1.81 eV, but what it does to this partly filled shell there needn't hold in HSE06.", "The remaining notes are on the crystal's structure and ground state.", "The magnetic order is undecided, since an order that lay near or below parallel spins in rougher runs has no final run on this structure.", "A distortion to a lower symmetry strains the crystal by up to 0.9% and shifts atoms by up to 0.07 Å, which is averaged out in the structure that is given.", "Spin–orbit coupling takes the ground state's largest spin moment from 0.46 to 0.32 μB.", "The two runs' gaps are 0.52 eV with the coupling and 0.49 eV without it. The gap with the coupling is given as it stands, so its difference from the ground state's own gap includes the change of PAW data. With the coupling, single spins ended up to 74° from their starting order and axis, so its changes include that.", "With spin–orbit coupling, Ir's spin density can point many ways within each atom, and r²SCAN has no unique form for that. The run with it takes the locally collinear form, which follows the spin's direction at each point. The gap and Ir's spin can depend strongly on that choice, and on the code. The projected form, which is the DFT code's default and takes only the spin along one axis, tends to give narrower gaps, and the multicollinear form wider ones. None is known to be the most accurate."]}, "run_times": {"this_property": ["HSE06 single point with band energies (18 atoms, 36 k-points, bands at 5 k-points, spin-polarised): 97 s on 16 vCPUs (AMD EPYC)."]}}